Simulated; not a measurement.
{"molecule": "ZrCl2(NEtMe)", "what": "The cross section and rate for the ionisation of dichloro(ethylmethylamido)zirconium by electrons, with its polarisability, in the gas", "formula": "C3H8Cl2NZr", "ligands": {"NEtMe": "ethylmethylamido"}, "about": "Each species is calculated as one molecule in vacuum, in its lowest form found. Molecules are chosen to fill series, and some have never been made.", "series": ["The ions of MCl2(NEtMe), in the gas", "The ions of ZrCl2X, in the gas", "The ions of ZrClₙ(NEtMe), in the gas", "The ions of ZrCl₃₋ₙ(NEtMe)ₙ, in the gas"], "method": {"structure": "The lowest form found of the neutral, a doublet, from starts that the learned potential OrbMol-v2 proposed. It was relaxed in ωB97X-D3(BJ), in PySCF.", "cross_section": "The binary-encounter-Bethe (BEB) model of Kim and Rudd (Phys. Rev. A 50, 3954), a formula with no fitted constant, on the binding and kinetic energies of Hartree–Fock orbitals from PySCF 2.15.1. Those are in def2-TZVP. The level with the largest share (99%) of the orbital that ωB97X-D3(BJ)'s ion lacks is moved to ωB97M-V's vertical ionisation energy, as is any that lies above that, and the others keep Hartree–Fock's energies, which are often too deep. The rates depend strongly on those levels, so they're rougher than the peak. It's the total over all the ions that a collision gives, but leaves out excitation followed by autoionisation. Orbitals of like energies are listed together. Atoms beyond Ne have that basis uncontracted, and SBKJC core potentials, after Huo and Kim (Chem. Phys. Lett. 319, 576). Ionisation from those cores is left out.", "on_G₀W₀'s_levels": "The same sum, on ωB97X-D3(BJ)'s orbitals in that basis, with their binding energies from PySCF's G₀W₀ (density-fitted, by analytic continuation), and with no level moved. Each estimates a band of the photoelectron spectrum, without spin–orbit coupling, though beyond about 20 eV a real band often breaks up into satellites. Levels that DFT puts deeper than 40 eV only keep DFT's energies, and are marked so. A level's make-up is Löwdin's, in the free atoms' orbitals. Each spin has levels of its own, which only roughly stand for the ion's multiplets.", "dipole_and_polarisability": "ωB97M-V without its VV10 term, in PySCF, with all electrons in x2c-TZVPPall and diffuse functions. The polarisability is the electronic part alone, from the dipole in small static fields."}, "checks_against_measurements": ["On 1 measured peak cross section of a transition metal's compound, BEB on Hartree–Fock's levels is off by 0.30 Å² (2.0%), but that is too few to judge. BEB on G₀W₀'s levels is off by 9.7%.", "The rates, and the cross sections away from the peak, aren't checked.", "On 23 measured first photoelectron bands of transition metals' compounds (mostly closed shells), G₀W₀ is off by a mean of 0.25 eV (2.6%) and at most 0.7 eV, which passes the limit of 5% that was set beforehand. Their deeper levels aren't checked.", "On 16 measured polarisabilities (of hydrides, halides, three metallocenes and OsO4), ωB97M-V is off by a mean of 0.31 Å³ (3.6%), which passes the limit of 6% that was set beforehand, as do its trends. It had no case like this one, so this counts as unchecked."], "vertical_ionisation_energy_eV": {"ωB97M-V": 6.89, "PBE0-D3(BJ)": 6.86, "r²SCAN-D4": 6.83, "B2GP-PLYP-D3(BJ)": 6.8, "CCSD(T)": 6.87}, "Hartree–Fock_orbitals_[binding_eV,kinetic_eV,electrons]": [[8.5, 30.3, 1, "moved to the ionisation energy"], [10.0, 37.3, 1], [10.3, 39.4, 1], [12.2, 27.1, 3], [12.4, 25.8, 1], [12.5, 22.1, 4], [13.2, 30.8, 4], [13.7, 25.6, 2], [13.9, 28.7, 2], [14.1, 36.0, 2], [14.9, 29.5, 2], [16.0, 26.4, 2], [17.0, 30.9, 2], [17.4, 31.6, 2], [17.8, 24.9, 2], [22.2, 37.8, 2], [24.6, 38.4, 2], [27.9, 36.8, 2], [28.6, 16.0, 4], [32.5, 46.5, 2], [40.6, 42.0, 1], [42.0, 39.9, 3], [42.6, 40.2, 2], [69.2, 27.6, 2], [306.3, 436.0, 6], [423.2, 601.9, 2]], "BEB_cross_section_Å²": {"8 eV": 0.185, "10 eV": 0.516, "12 eV": 1.01, "15 eV": 3.07, "20 eV": 7.68, "30 eV": 14.1, "50 eV": 19.3, "70 eV": 20.4, "100 eV": 19.8, "200 eV": 15.6, "500 eV": 9.09, "1000 eV": 5.49}, "its_peak": {"eV": 73, "Å²": 20.4}, "BEB_rate_coefficient_for_Maxwellian_electrons_m³_per_s": {"kT = 2 eV": {"value": 7.8e-16, "with_the_methods'_highest_and_lowest_ionisation_energies": [7.8e-16, 8.2e-16]}, "kT = 3 eV": {"value": 4.9e-15, "with_the_methods'_highest_and_lowest_ionisation_energies": [4.9e-15, 5e-15]}, "kT = 5 eV": {"value": 2.9e-14, "with_the_methods'_highest_and_lowest_ionisation_energies": [2.9e-14, 2.9e-14]}, "kT = 10 eV": {"value": 1.4e-13, "with_the_methods'_highest_and_lowest_ionisation_energies": [1.4e-13, 1.4e-13]}}, "on_G₀W₀'s_levels": {"G₀W₀_levels_[binding_eV,kinetic_eV,electrons,make-up]": [[7.0, 29.4, 1, "71% Zr 4d, 24% Zr 5s"], [9.3, 39.3, 2, "61% N 2p"], [11.3, 29.7, 2, "74% Cl 3p"], [11.5, 26.3, 2, "86% Cl 3p"], [11.7, 22.5, 4, "91% Cl 3p"], [12.3, 31.0, 4, "54% Cl 3p"], [12.7, 25.8, 2, "78% Cl 3p"], [13.2, 29.3, 2, "51% C 2p, 44% H 1s"], [13.2, 36.6, 2, "57% C 2p, 20% H 1s"], [14.0, 29.9, 2, "48% C 2p, 31% H 1s"], [15.1, 26.9, 2, "60% C 2p, 33% H 1s"], [15.8, 31.0, 2, "53% C 2p, 21% H 1s"], [16.2, 32.7, 2, "51% C 2p, 24% N 2p"], [16.4, 25.3, 2, "57% C 2p, 24% H 1s"], [19.9, 38.6, 2, "29% H 1s, 26% C 2p"], [21.9, 39.5, 2, "39% C 2s, 32% H 1s"], [24.0, 16.0, 4, "90% Cl 3s"], [24.5, 37.8, 2, "53% C 2s, 25% H 1s"], [27.8, 47.2, 2, "39% N 2s, 29% C 2s"], [36.8, 40.4, 3, "97% Zr 4p"], [37.4, 40.3, 3, "97% Zr 4p"], [61.1, 27.8, 2, "98% Zr 4s", "DFT's"], [280.4, 435.5, 6, "99% C 1s", "DFT's"], [392.3, 601.4, 2, "100% N 1s", "DFT's"]], "BEB_cross_section_Å²": {"8 eV": 0.16, "10 eV": 0.578, "12 eV": 1.31, "15 eV": 4.23, "20 eV": 9.53, "30 eV": 16.7, "50 eV": 22.2, "70 eV": 23.1, "100 eV": 22.2, "200 eV": 17.3, "500 eV": 10.0, "1000 eV": 6.04}, "its_peak": {"eV": 70, "Å²": 23.1}, "BEB_rate_coefficient_for_Maxwellian_electrons_m³_per_s": {"kT = 2 eV": 9.4e-16, "kT = 3 eV": 6.2e-15, "kT = 5 eV": 3.6e-14, "kT = 10 eV": 1.7e-13}, "agreement": "Its first level, at 7.02 eV, is 2% above ωB97M-V's vertical ionisation energy. Its peak is 13% above that on Hartree–Fock's levels, and its rate at kT = 3 eV is 26% above theirs."}, "in_ωB97M-V": {"dipole_moment_D": 3.89, "mean_polarisability_Å³": 18.2}, "atoms_in_ωB97X-D3(BJ)_Å": "Zr 0.000 0.000 0.000; Cl 0.357 2.316 -0.252; Cl 1.706 -1.548 -0.538; C -2.928 1.416 1.014; C -2.984 -0.102 1.097; N -1.740 -0.721 0.670; C -1.769 -2.178 0.747; H -3.880 1.857 1.345; H -2.129 1.824 1.654; H -2.743 1.755 -0.019; H -3.207 -0.414 2.136; H -3.814 -0.483 0.471; H -1.943 -2.523 1.783; H -2.562 -2.599 0.103; H -0.809 -2.610 0.413", "run_times": ["ωB97X-D3(BJ) relaxations of a neutral species, with its vibrations, and its single points in four functionals and with spin–orbit coupling, and its ions at that structure, its Hartree–Fock orbitals and its dipole in small fields, in PySCF (15 atoms): 1,339 s on 8 vCPUs (AMD EPYC).", "ωB97X-D3(BJ) single points of a neutral and its cation, with the neutral's Hartree–Fock orbitals and G0W0 levels, in PySCF (15 atoms): 223 s on 8 vCPUs (Intel Xeon)."]}